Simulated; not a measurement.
{"formula": "Pb3Bi(PO4)3", "space_group": "Cc", "property": "an insulator's quasiparticle gap, as photoemission measures it", "method": {"name": "a repeat of G₀W₀, starting from the crystal as relaxed in r²SCAN", "program": "VASP 6.6.1", "settings": {"start": "r²SCAN"}, "as_run": ["G₀W₀ was repeated only on a coarser k-mesh and with the smaller bases, with no estimate of the repeat's own error. The corrections for finer meshes and for the largest basis are our DFT code's in both results, and are unchecked."], "by_quantity": ["band gap, least direct gap: G₀W₀ from r²SCAN"], "the_first_calculation_in_general": "One step of many-body perturbation theory corrects a starting functional's band edges for screened exchange and correlation. Excitons, phonons and spin–orbit coupling, which usually lower absorption edges, are left out. Started from r²SCAN it averaged 0.1 eV above 24 simple solids' measured gaps, and started from HSE06 0.3, scattering by 0.2. From r²SCAN, shallow filled d levels left gaps too narrow, by 1.4 eV in CuCl and 0.5 in ZnO, probably partly because our basis is incomplete. Our DFT code calculates the quasiparticle levels. Our own scripts extrapolate them in plane waves and k-points, interpolate the corrections onto the crystal's denser bands, and for heavy atoms may estimate spin–orbit coupling from its effect in r²SCAN.", "caveats": ["The real crystal is cubic, with Pb and Bi mixed on one site. This is an ordered model of it."]}, "notes": ["VASP repeated G₀W₀ from r²SCAN on the ground state's structure, with its own PAW files, on 1 k-point. A band edge lies off that mesh, so the two codes are taken to differ there as they do on it. VASP also repeated the runs that extrapolate the basis, up to a cutoff of 165 eV in the screening, on a coarse mesh. The corrections for finer meshes and higher cutoffs are our DFT code's."], "caution": "Some of these results are doubtful; see the notes after them.", "structure": {"cell": {"a": 10.427, "b": 14.722, "c": 9.016, "beta": 125.27}, "sites": [["Pb", "4a", 0, 0.0046, 0], ["Pb", "4a", 0.0809, 0.4289, 0.8598], ["Pb", "4a", 0.108, 0.2524, 0.2051], ["Bi", "4a", 0.3319, 0.168, 0.8545], ["P", "4a", 0.2502, 0.3702, 0.6072], ["P", "4a", 0.3135, 0.0618, 0.4823], ["P", "4a", 0.4455, 0.31, 0.2252], ["O", "4a", 0.0451, 0.1255, 0.6933], ["O", "4a", 0.079, 0.3448, 0.4468], ["O", "4a", 0.1569, 0.0768, 0.2985], ["O", "4a", 0.2546, 0.4041, 0.7708], ["O", "4a", 0.2697, 0.3339, 0.0995], ["O", "4a", 0.2885, 0.073, 0.6358], ["O", "4a", 0.305, 0.4453, 0.5376], ["O", "4a", 0.3518, 0.2837, 0.6595], ["O", "4a", 0.3727, 0.0374, -0.0003], ["O", "4a", 0.44, 0.127, 0.5103], ["O", "4a", 0.4686, 0.2116, 0.1837], ["O", "4a", 0.501, 0.3197, 0.4239]], "relaxed_in": "r²SCAN", "starting_structure": "a calculated one from the Materials Project"}, "values": {"band_gap_by_G₀W₀_from_r²SCAN_in_eV": 6.02, "least_direct_gap_by_G₀W₀_from_r²SCAN_in_eV": 6.07, "excess_of_the_least_direct_gap_over_the_band_gap_by_G₀W₀_from_r²SCAN_in_eV": 0.05}, "notes_on_the_results": {"notes": ["Band gap by G₀W₀: 6.02 eV with VASP's runs in place of those of our DFT code, against 6.02 from our DFT code alone. The least direct gap is 6.07 eV, against 6.07.", "G₀W₀ was repeated only on a coarser k-mesh and with the smaller bases, with no estimate of the repeat's own error. The corrections for finer meshes and for the largest basis are our DFT code's in both results, and are unchecked."]}, "run_times": {"this_calculation": ["VASP, G₀W₀@r²SCAN quasiparticle energies with their ground state (38 atoms, 1 k-point, 1,456 bands, 100 eV screening cutoff): 15 min on 16 vCPUs (AMD EPYC).", "VASP, G₀W₀@r²SCAN quasiparticle energies with their ground state, 2 runs (38 atoms, 1 k-point): 17 min (1,560 bands, 105 eV screening cutoff) and 38 min (2,880 bands, 165 eV screening cutoff) on 60 vCPUs (Intel Xeon).", "Together these used 58 vCPU-hours."]}}